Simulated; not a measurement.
{"series": "W adatoms on faces of Pt", "what_changes": "the face", "about": "These values are gathered from the members' own records, and the series may have further members that aren't given here. A pair of members is compared in the methods that have both. The methods disagree on it if two put it in opposite orders, each by more than any stated margin, and it's otherwise too close to tell if one is within that margin. Signs are counted likewise. A percentage is null where the mean size is within the margin. Agreement between methods doesn't show that they're right.", "quantities": [{"quantity": "adsorption energy, in eV", "methods_and_checks": ["Plane-wave PAW in the DFT code. Sites and paths were searched on a learned potential that was corrected to each member's first method, and were converged in every semilocal one, while any hybrid's values are single points. An adsorption energy is from the clean slab and the free atom, and is negative where the atom binds. Against 26 measured adsorption energies of metal atoms, nearly all on metals, r²SCAN+rVV10's median error is 26% (0.53 eV; always guessing the measured median gives 15%), and it binds too strongly in 21. That misses our mark of 10%."], "members": [{"member": "Pt(100)", "note": "Its own record lists a doubt, and the adatom is only metastable on the surface. A rearranged structure has an adsorption energy of -8.91 eV in r²SCAN+rVV10.", "r²SCAN+rVV10": -7.987, "PBEsol": -8.522, "RPBE": -7.151}, {"member": "Pt(111)", "note": "Its own record lists a doubt.", "r²SCAN+rVV10": -6.372, "PBEsol": -7.061, "RPBE": -5.894}], "agreement": {"margin": 0.02, "all methods": {"on_each_member's_sign": {"agree": 2, "disagree": 0}, "on_each_pair's_order": {"agree": 1, "disagree": 0}}, "PBEsol against r²SCAN+rVV10": {"on_each_member's_sign": {"agree": 2, "disagree": 0}, "on_each_pair's_order": {"agree": 1, "disagree": 0}, "mean_difference": -0.612, "mean_absolute_difference_as_percent_of_the_mean_size": 8.5, "mean_absolute_difference_in_changes_between_members_as_percent_of_their_mean_size": 9.5}, "RPBE against r²SCAN+rVV10": {"on_each_member's_sign": {"agree": 2, "disagree": 0}, "on_each_pair's_order": {"agree": 1, "disagree": 0}, "mean_difference": 0.657, "mean_absolute_difference_as_percent_of_the_mean_size": 9.2, "mean_absolute_difference_in_changes_between_members_as_percent_of_their_mean_size": 22.2}}}]}